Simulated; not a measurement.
{"formula": "Ta2RhB2", "space_group": "P4/mbm", "property": "orbital make-up of the electronic states", "method": {"name": "r²SCAN, with Löwdin's projections of the states", "program": "our DFT code", "known_error": "In our tests on 61 crystals, our DFT code and VASP agreed within 0.05 eV on a centre and 1 point on a share nine times in ten, but another choice of orbitals often changes a share by 10 to 60% of itself, and typically moves a centre by 0.1 eV, or by 0.3 for an early metal's d and 0.7 for a metal's p."}, "notes": ["Our DFT code projects the states on free atoms' orbitals, made orthogonal by Löwdin's method, and our own script averages over energy, so counts and shares are approximate.", "A shell's centre is the mean energy of the middle 80% of its filled states, over all its element's atoms, and its marks are the means around their 10% and 90% points. Its count includes its share of the bonds, so a formally empty shell has one too.", "Energies are from the Fermi level, and states are counted down to −12 eV, or −17 for Ta 5d and B 2p. A shell may have gaps between its marks, so its centre is a mean and needn't be a level. Weight in a distant band can pull a mark far out, and the centre too.", "Densities of states are of both spins, and are converged to about 5%, except beside narrow peaks and in dips. Those at the Fermi level are averaged over about 0.1 eV, so beside a steep edge they take in its tail.", "The rest of the states lies in shells that aren't named, such as most elements' outer s, or in no orbital, as between the atoms. Most metals' empty p shells aren't projected on, so their neighbours' counts and shares take in part of that weight.", "These states are calculated without spin–orbit coupling, which would split Ta 5d."], "structure": {"cell": {"a": 5.77, "c": 3.546}, "sites": [["Ta", "4g", 0.1741, 0.6741, 0], ["Rh", "2b", 0, 0, 0.5], ["B", "4h", 0.3849, 0.8849, 0.5]], "relaxed_in": "r²SCAN", "starting_structure": "a calculated one from the Alexandria database"}, "values": {"filled_shells": {"Ta 5d": {"electrons_per_atom": 3.8, "centre_eV": -3.67, "lower_mark_eV": -7.7, "upper_mark_eV": -0.7}, "Rh 4d": {"electrons_per_atom": 8.0, "centre_eV": -4.0, "lower_mark_eV": -6.3, "upper_mark_eV": -1.5}, "B 2p": {"electrons_per_atom": 2.6, "centre_eV": -4.56, "lower_mark_eV": -8.1, "upper_mark_eV": -1.9}}, "states_at_the_fermi_level_per_eV_per_atom": 0.49, "mean_states_per_eV_per_atom_in_ranges_from_the_fermi_level": {"−1.5 to 0 eV": 0.36, "−0.3 to 0 eV": 0.45, "0 to 0.3 eV": 0.6, "0 to 1.5 eV": 0.47}, "shares_at_the_fermi_level_percent": {"Ta 5d": 61, "Rh 4d": 28, "B 2p": 7, "the rest": 5}, "states_at_the_fermi_level_per_eV_per_atom_of_its_element": {"Ta 5d": 0.75, "Rh 4d": 0.68, "B 2p": 0.085}}, "ground_state": {"method": "r²SCAN", "program": "our DFT code", "energy_above_hull_meV_per_atom": 79, "magnetic_order": "none"}, "notes_on_the_results": {"notes": ["Within 1.5 eV of the Fermi level the density of states, per eV and atom and averaged over about 0.1 eV, is highest (0.68) at +0.35 eV. It stays above half of that from −0.33 to +0.83 eV. Within 1.5 eV of the Fermi level it is lowest (0.24) at −1.35 eV."]}, "run_times": {"this_property": ["Our DFT code, r²SCAN single point with density of states (10 atoms, 360 k-points, 2,736-point k-mesh for the density of states): 22 s on 16 vCPUs (Intel Xeon)."]}}